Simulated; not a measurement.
{"formula": "SnS2", "space_group": "P-3m1", "property": "point defect", "of": {"defect": "N on S's site"}, "method": {"name": "r²SCAN+rVV10 supercell at one k-point, searched from several starting structures in PBEsol, corrected for its size, and set against HSE06's band edges", "program": "VASP 6.6.1, with our DFT code for the band edges and the permittivity, and pydefect 0.10.1 for the correction", "known_error": "Twenty-four acceptors' levels were 0.26 eV from measured ones on average, and mostly too deep; formation energies were 0.5 eV off for Schottky and Frenkel pairs, nearly all in halides, and a like calculation of neutral oxygen vacancies was 0.8 eV off."}, "notes": ["Charges from +3 to −1 were calculated, in a supercell of 54 atoms whose images lie 11.0 Å apart. There, at one mean-value k-point, away from Γ, VASP relaxed 14 defect structures with PBEsol, and then, with r²SCAN+rVV10, the best at each charge that the defect held. A relaxation stops, often at its first step in the second functional, once it is predicted to gain under 4 meV more in the first or 8 meV in the second, and that gain is counted. One that runs out of steps may have up to 50 meV left. The size correction (after Kumagai and Oba) uses a static permittivity of 5.6 to 17.0 by axis.", "N₂ is taken as no richer than at 1000 K and 1 bar, and all else is at 0 K.", "Only the nearest neighbours are listed, so longer bonds may be left out.", "The remaining notes are on the crystal's structure and ground state.", "The gap in r²SCAN+rVV10 is typically 20 to 30% too narrow, by our tests."], "structure": {"cell": {"a": 3.661, "c": 5.965}, "sites": [["Sn", "1a", 0, 0, 0], ["S", "2d", "1/3", "2/3", 0.2455]], "relaxed_in": "r²SCAN+rVV10", "starting_structure": "a measured one from the Crystallography Open Database"}, "values": {"host_band_gap_eV": 2.32, "stable_charges": null, "transition_levels": [{"charges": "+3/0", "above_valence_band_eV": null, "below_conduction_band_eV": null}, {"charges": "0/-1", "above_valence_band_eV": null, "below_conduction_band_eV": null}], "formation_energy_with_fermi_level_at_valence_band_top_eV": {"+3": null, "+2": null, "+1": null, "0": 3.2, "-1": 4.55}, "formation_energy_with_fermi_level_in_mid_gap_eV": 3.2, "growth_for_these_energies": {"favours_the_defect": "most", "chemical_potentials_from_elements_at_0_K_eV": {"N": -1.03, "S": -0.52}, "in_equilibrium_with": ["N₂ gas at 1000 K and 1 bar", "solid Sn₂S₃ from the Materials Project"]}, "unpaired_electrons": {"+3": null, "0": 1, "-1": 0}, "capture_of_a_carrier": {"charge_before": -1, "captures": "hole", "zero_phonon_line_eV": 1.35, "relaxation_energy_eV": 0.56, "mean_phonon_energy_meV": 28, "huang_rhys_factor": 20.3, "classical_barrier_to_nonradiative_capture_eV": 0.28, "emission_peak_if_radiative_eV": 0.79, "emission_width_at_300_K_eV": 0.42}}, "ground_state": {"method": "r²SCAN+rVV10", "program": "our DFT code", "energy_above_hull_meV_per_atom": 0, "magnetic_order": "none"}, "notes_on_the_results": {"notes": ["Aligned by the mean electrostatic potential, HSE06's valence-band top lies 0.39 eV below r²SCAN+rVV10's, and its conduction-band bottom 0.19 eV above r²SCAN+rVV10's, whose gap is 1.74 eV with the supercell's settings. These values leave out spin–orbit coupling, which hardly changes the ground state's gap. Unless it is said below, a deep level stays put while those edges move, so its depth changes by that edge's shift.", "At a charge of −1, it has 3 Sn at 2.12 Å, where S had 3 Sn at 2.57 Å, and lies 0.6 Å off the site. At a charge of 0, with one unpaired electron and 77% of the atoms' spin on one N, it has 3 Sn at 2.20 Å, where S had 3 Sn at 2.57 Å, and lies 0.7 Å off the site. At a charge of +3, it has 1 S at 1.67 Å and 3 Sn at 2.23 to 2.37 Å, where S had 3 Sn at 2.57 Å, and lies 0.6 Å off the site, and one S atom has moved 2.4 Å towards the defect's site.", "At a charge of +1 it or the atoms near it can rearrange, but the best such structure that was found didn't come out stable: it has 1 S at 1.68 Å and 2 Sn at 2.11 Å, where S had 3 Sn at 2.57 Å (of which 1 Sn is now 3.46 Å away), and lies 2.4 Å off the site.", "At a charge of −1 the defect can capture a hole from the valence-band top, which frees 1.35 eV. The atoms then move, by 2.5 amu^½ Å in mass-weighted distance, and give 0.56 eV to phonons, so the emission peaks at 0.79 eV. Of that relaxation, 0.15 eV is the correction for the cell's size, mostly for the ions' polarisation beyond it. The motion and its forces are only those within the cell. By the forces that set off that motion, the phonons' mean energy is 28 meV, and so the Huang–Rhys factor is 20. That makes the band 0.29 eV wide at half its height in the cold, and 0.42 eV at 300 K. The two states' parabolas cross 0.28 eV up, which is the classical barrier to capture without light. Any error in HSE06's gap passes into these energies. Stiff modes rule the phonons' mean energy, so the Huang–Rhys factor is a lower bound. In our tests in GaN, this method's emission peaks were 0.15 to 0.9 eV too low.", "Where this defect's charge is +3 or +2, an atom has left its site, or a carrier lies some way off, so the defect has no clear centre. The size correction's point charge is then put at whichever of several places, among the defect's parts, makes the correction largest. One point charge describes so extended a defect only roughly, so those energies and their levels are less sure.", "At one or more charges, the potentials at the distant atoms, on which the correction for the supercell's size is aligned, disagree among themselves. So that correction is unusually uncertain there, and the values that it's likeliest to spoil aren't given.", "With two or more holes, this defect may have a lower structure than the search found, since the atoms around it can then bond or move in more ways than were tried. So the values that this is likeliest to change aren't given, and the others are for the structures that were found."]}, "run_times": {"this_property": ["Our DFT code, r²SCAN single point, 2 runs (3 atoms): 3 s (196 k-points) and 4 s (700 k-points) on 4 vCPUs.", "Our DFT code, r²SCAN single point with band energies, 4 runs (3 atoms): from 3 s (196 k-points, bands at 32 k-points) to 7 s (288 k-points, bands at 4 k-points) on 4 vCPUs, summing to 18 s.", "Our DFT code, HSE06 single point with band energies (3 atoms, 196 k-points, bands at 3 k-points): 13 s on 16 vCPUs (AMD EPYC).", "Our DFT code, r²SCAN DFPT Γ-point phonons, permittivity and Born charges with their ground state (3 atoms, 243 k-points, further k-points of its own for the field's response): 20 s on 4 vCPUs (AMD EPYC).", "pydefect, finite-size charge corrections, 16 runs: 2 to 3 s each on 4 vCPUs, summing to 41 s.", "Its runs, timed or not, include those on the perfect crystal, and any on an element, but not those behind its hull of competing phases."]}}